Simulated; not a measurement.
{"formula": "TmMn2Ge2", "space_group": "I4/mmm", "property": "electric field gradients and quadrupole couplings", "method": {"name": "r²SCAN", "program": "our DFT code", "known_error": "In our tests on 74 crystals, none a known magnet or with a U, 83 quadrupole couplings lay typically 10% from the measured ones, but small ones can be far off, and in four salts with nearly degenerate d orbitals Fe's Mössbauer splittings were mostly 1.6 to 3 times too large."}, "notes": ["The gradients are for atoms at rest. Vzz is the tensor's principal value of largest size. A coupling is the size of eQVzz/h, for the isotope's tabulated quadrupole moment Q (Stone, IAEA, INDC(NDS)-0833, 2021).", "In our tests on five metals of lanthanides with 4f in the core, each relaxed in both codes, our DFT code's and VASP's gradients at atoms other than the lanthanide and Pt differed by up to a quarter, and small ones and their asymmetries by more.", "Any hyperfine field from the 4f moments of Tm is left out.", "The remaining notes are on the crystal's structure and ground state.", "Tm is calculated as trivalent, with its 4f electrons held in the core, so their moment and levels are left out. Its PAW file is pslibrary's, regenerated with an added f projector that was set by agreement with VASP.", "r²SCAN can give a metal moments that are too large, or that the real one lacks, and can choose the wrong order.", "r²SCAN's large moments on Mn made several metals' volumes over 5% too large in our tests."], "caution": "Some of these results are doubtful; see the notes after them.", "values": {"sites": {"Tm": {"Vzz_1e21_V_per_m2": null}, "Mn": {"Vzz_1e21_V_per_m2": -0.26, "asymmetry": 0.1, "Vzz_axis": "at right angles to c", "isotope": "55Mn", "quadrupole_coupling_size_MHz": 2.04, "highest_NQR_line_MHz": 0.61}, "Ge": {"Vzz_1e21_V_per_m2": 8.43, "asymmetry": 0.0, "isotope": "73Ge", "quadrupole_coupling_size_MHz": 40.0, "highest_NQR_line_MHz": 6.66}}}, "structure": {"cell": {"a": 4.033, "c": 10.839}, "sites": [["Tm", "2a", 0, 0, 0], ["Mn", "4d", 0, 0.5, 0.25], ["Ge", "4e", 0, 0, 0.3854]], "relaxed_in": "r²SCAN", "starting_structure": "a calculated one from the Materials Project"}, "ground_state": {"method": "r²SCAN", "program": "our DFT code", "energy_above_hull_meV_per_atom": 0, "magnetic_order_without_4f_moments": "antiferromagnetic"}, "notes_on_the_results": {"notes": ["In 10²¹ V/m², Vzz comes out as −3.99 (asymmetry 0.00) at Tm. That isn't given as a value, since the 4f electrons are frozen as a round shell, which leaves out their own gradient.", "Among the atoms of Mn, Vzz lies along 2 different directions.", "By Löwdin's projections, Mn's d orbitals hold 5.66 electrons, and dxy + dx²−y² − (dxz + dyz)/2 − dz² is +0.03, with z along the axis of Vzz. These counts move charge from anions to cations, so they compare only between sites with like neighbours, and to about 0.03 electron. A positive imbalance makes Vzz more positive, but uneven p orbitals, which aren't counted, often outweigh it.", "At Ge, a coarser mesh of k-points may change the gradient by up to a quarter, or by 0.04 × 10²¹ V/m² where it is small.", "The gradients are those of the magnetic state, whose order, uneven filling of the orbitals or slight distortion can give a site a gradient or an asymmetry that the structure's symmetry forbids. Where it makes a site's atoms differ, the largest is given. Vzz runs from −3.99 to −3.15 at Tm and from +7.93 to +8.43 at Ge. An NQR line leaves out the hyperfine field of that order, which would split it.", "The remaining notes are on the crystal's structure and ground state.", "In its magnetic order, a distortion shifts atoms by up to 0.03 Å, which is averaged out in the structure that is given."]}, "run_times": {"this_property": ["Our DFT code, r²SCAN single point with electric field gradients, 2 runs (20 atoms, spin-polarised): 28 s (484 k-points) and 32 s (288 k-points) on 16 vCPUs (AMD EPYC).", "Our DFT code, r²SCAN single point (20 atoms, 400 k-points, spin-polarised): 37 s on 16 vCPUs (AMD EPYC).", "Together these used 26 vCPU-minutes."]}}